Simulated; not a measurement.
{"formula": "EuCuAs", "space_group": "P6_3/mmc", "property": "surface energy and work function", "of": {"face": "(1 0 -1 1)", "terminations": ["Eu, with Cu at 0.28 Å beneath it as cut", "Cu, with As at 1.11 Å beneath it as cut"]}, "method": {"name": "r²SCAN on a slab", "program": "dft", "known_error": "In our r²SCAN tests on four faces of Fe and Ni, work functions were 0.25 to 1.0 eV too low, and Fe's mean surface energy matched measurement; other magnets' are untested."}, "notes": ["The slab was started in the crystal's magnetic order, and no other was tried at the face.", "The surface stress is rough: in our test on one face of a metal, it went from 0.8 to 1.9 N/m with the mesh and the thickness.", "The moments are sizes, for each element's outermost atoms, however deep those lie. Each is within a sphere whose radius is about 0.4 of its atom's shortest bond, so a change in that bond at the face changes the value by that alone.", "The cut breaks 18.4 Eu–Cu (3.19 Å), 13.2 Eu–As (3.19 Å) and 5.3 Cu–As (2.42 Å) bonds per nm², for the two new faces together.", "The slab's two sides differ, so its energy and stress are their means, and any pair of numbers is in the order of the terminations.", "The slab is bare and stoichiometric. A learned potential (PET-OMat) chose its cut and starting positions, from which r²SCAN relaxed it, with its middle held. A reconstruction may have been missed, and no other thickness was tried.", "The remaining notes are on the crystal's structure and ground state.", "r²SCAN puts Eu's filled 4f levels too high, which narrows the gap of a compound of divalent Eu or closes it, and its volume can be 5% too small.", "r²SCAN can choose the wrong magnetic order in a metal."], "structure": {"cell": {"a": 4.184, "c": 8.326}, "sites": [["Eu", "2a", 0, 0, 0], ["Cu", "2c", "1/3", "2/3", 0.25], ["As", "2d", "1/3", "2/3", 0.75]], "relaxed_in": "r²SCAN", "starting_structure": "a calculated one from the Materials Project", "slab": {"atoms": 24, "thickness_A": 13.3, "surface_cell": {"a": 4.18, "b": 9.32, "gamma": 77.0}}}, "values": {"mean_surface_energy_J_per_m2": 1.06, "work_function_eV": [2.55, 3.77], "mean_tensile_surface_stress_averaged_over_directions_N_per_m": 0.1, "outer_atoms_move_out_from_slab_middle_A": [{"Eu": -0.17}, {"Cu": -0.25}], "moment_within_spheres_of_topmost_atoms_μB": [{"Eu": 6.96}, {"Eu": 6.74}], "their_moment_within_spheres_in_the_crystal_μB": [{"Eu": 6.82}, {"Eu": 6.82}]}, "ground_state": {"method": "r²SCAN", "program": "dft", "energy_above_hull_meV_per_atom": 0, "magnetic_order": "ferromagnetic"}, "notes_on_the_results": {"notes": ["Another cut of this face gives 1.02 J/m²."]}, "run_times": {"this_property": ["The learned potential PET-OMat, first guess at the structure, which DFT may not use (6 atoms): 10 s on 4 vCPUs (AMD EPYC).", "The learned potential PET-OMat, screening and relaxations of candidate slabs, 3 runs (at most 96 atoms): from 29 s (1 face) to 2.9 min (13 faces) on 16 vCPUs (AMD EPYC), summing to 4.1 min.", "r²SCAN relaxation in a fixed cell, 4 runs (spin-polarised, cell with vacuum): from 94 s (24 atoms, 45 k-points, 4 steps) to 6.2 min (48 atoms, 20 k-points, 4 steps) on 16 vCPUs (Intel Xeon), summing to 15 min.", "r²SCAN single point, 6 runs (spin-polarised): from 61 s (12 atoms, 832 k-points) to 13 min (48 atoms, 42 k-points, cell with vacuum) on 16 vCPUs (Intel Xeon), summing to 31 min.", "r²SCAN single point, 2 runs (6 atoms, 1,560 k-points, spin-polarised): 4.9 to 5.7 min each on 4 vCPUs (Intel Xeon).", "Together these used 14 vCPU-hours.", "These runs were for 4 cuts of its faces together."]}}